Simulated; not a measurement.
{"formula": "Ca6Pb2NCl", "space_group": "Fm-3m", "property": "relaxed structure and formation energy", "method": {"name": "r²SCAN+rVV10", "program": "dft"}, "notes": ["A learned potential took the relaxation's first steps, and DFT finished it. No distortion of lower symmetry was looked for, except any that an order of spins or orbitals brings, so the crystal may be unstable against one.", "The hull is built from a list of measured and predicted phases of these elements, in the same method. Most of those were relaxed by a learned potential and then loosely by DFT, which in a few left the potential's cell as it was.", "Without spin–orbit coupling, which lowers free atoms of Tl, Pb, Bi and Po, the cohesive energy is too high.", "The formation energy is relative to fcc Ca, fcc Pb, N₂ molecules and Cl₂ molecules.", "Our list of phases has no other structure of this formula, so none was compared.", "Without spin–orbit coupling, the gap in r²SCAN+rVV10 of a compound of Pb, Bi or Po can be far wider than the real one, as it is in PbTe and Bi₂Te₃.", "With spin–orbit coupling a gap in r²SCAN+rVV10 is usually too narrow, so it needn't be nearer the real one than the gap without."], "caution": "Some of these results are doubtful; see the notes after them.", "values": {"formation_energy_eV_per_atom": -1.183, "energy_above_hull_meV_per_atom": 4, "cohesive_energy_eV_per_atom": 3.74, "band_gap_eV": 0.3, "gap_is_direct": true, "least_direct_gap_eV": 0.3, "density_g_per_cm3": 4.5, "volume_Å3_per_atom": 26.01, "magnetic_order": "none", "formation_energy_with_spin_orbit_eV_per_atom": -1.185, "band_gap_with_spin_orbit_eV": 0.0, "states_at_fermi_level_with_spin_orbit_per_eV_per_atom": null, "dimensions_of_bonding": 3, "is_polar": false, "nearest_neighbours_Å": {"Ca–N": 2.35, "Ca–Cl": 2.72, "Ca–Pb": 3.59}, "neighbours": {"Ca": "1 N at 2.35 Å, 1 Cl at 2.72 Å (N–Ca–Cl 180°), 4 Ca at 3.32 Å and 4 Pb at 3.59 Å", "Pb": "12 Ca at 3.59 Å [cuboctahedron]", "N": "6 Ca at 2.35 Å [NCa₆ octahedron]", "Cl": "6 Ca at 2.72 Å [ClCa₆ octahedron]"}, "lowest_mixture_of_other_formulas": [{"formula": "Ca2Pb", "space_group": "Pnma", "share_of_atoms": 0.6, "formation_energy_eV_per_atom": -0.714, "structure_is_from": "the Materials Project"}, {"formula": "Ca2NCl", "space_group": "R-3m", "share_of_atoms": 0.4, "formation_energy_eV_per_atom": -1.895, "structure_is_from": "the Materials Project"}], "energy_above_that_mixture_meV_per_atom": 4}, "structure": {"cell": {"a": 10.133}, "sites": [["Ca", "24e", 0.2317, 0, 0], ["Pb", "8c", 0.25, 0.25, 0.25], ["N", "4a", 0, 0, 0], ["Cl", "4b", 0.5, 0.5, 0.5]], "relaxed_in": "r²SCAN+rVV10", "before_relaxation": {"source": "a calculated one from the Alexandria database", "space_group": "Fm-3m", "cell": {"a": 10.262}, "sites": [["Ca", "24e", 0.2312, 0, 0], ["Pb", "8c", 0.25, 0.25, 0.25], ["N", "4a", 0, 0, 0], ["Cl", "4b", 0.5, 0.5, 0.5]]}}, "notes_on_the_results": {"notes": ["The values with spin–orbit coupling rest on a further run, with no atom moved. All the others leave it out. Its states at the Fermi level have no value with spin–orbit coupling, since the mesh of k-points doesn't resolve so few.", "With a gap as narrow as this crystal's, r²SCAN+rVV10 can put the wrong valley lowest, as it does in Ge.", "No moments survive from a start with parallel spins.", "The band gap is direct, at Γ.", "With spin–orbit coupling it has no gap, as the valence and conduction bands touch."], "on_the_method": {"known_error": "On compounds with a large volume per atom in our tests, it missed measured formation enthalpies by 0.06 eV per atom and volumes by 1.7% on average. Its competing phases and elements may have used any of our builds. Put on one zero, their energies agreed within 0.13 meV per atom in nine of ten, but about one magnetic run in fifty ended in another state."}}, "run_times": {"relaxation_and_ground_state": ["The learned potential PET-MAD, first guess at the structure, which DFT may not use (10 atoms): 10 s on 4 vCPUs (Intel Xeon).", "r²SCAN+rVV10 single point, 5 runs (10 atoms): from 9 s (4×4×4 k-mesh, light settings) to 21 s (4×4×4 k-mesh, spin-polarised) on 4 vCPUs (Intel Xeon), summing to 63 s.", "r²SCAN+rVV10 relaxation (10 atoms, 4×4×4 k-mesh, 5 steps): 19 s on 4 vCPUs (Intel Xeon).", "r²SCAN+rVV10 single point with band energies, 3 runs (10 atoms, 5×5×5 k-mesh): from 12 s (bands at 2 k-points) to 26 s (bands at 32 k-points) on 4 vCPUs (Intel Xeon), summing to 50 s.", "r²SCAN+rVV10+SOC single point with band energies, 2 runs (10 atoms, 4×4×4 k-mesh): 9 s (bands at 6 k-points) and 19 s (with a search for the band edges over many further k-points) on 16 vCPUs (Intel Xeon).", "r²SCAN+rVV10+SOC single point with density of states (10 atoms, 4×4×4 k-mesh, 8×8×8 k-mesh for the density of states): 20 s on 16 vCPUs (AMD EPYC).", "Together these used 22 vCPU-minutes."]}}